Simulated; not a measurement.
{"formula": "La6GeSb2Se3", "space_group": "C2/m", "property": "orbital make-up of the electronic states", "method": {"name": "r²SCAN+rVV10, with Löwdin's projections of the states", "program": "our DFT code", "known_error": "In our tests on 61 crystals, our DFT code and VASP agreed within 0.05 eV on a centre and 1 point on a share nine times in ten, but another choice of orbitals often changes a share by 10 to 60% of itself, and typically moves a centre by 0.1 eV, or by 0.3 for an early metal's d and 0.7 for a metal's p."}, "notes": ["Our DFT code projects the states on free atoms' orbitals, made orthogonal by Löwdin's method, and our own script averages over energy, so counts and shares are approximate.", "A shell's centre is the mean energy of the middle 80% of its filled states, over all its element's atoms, and its marks are the means around their 10% and 90% points. Its count includes its share of the bonds, so a formally empty shell has one too.", "Energies are from the Fermi level, and states are counted down to −12 eV, or −17 for La 5d, Ge 4s, Ge 4p, Sb 5s, Sb 5p and Se 4p. A shell may have gaps between its marks, so its centre is a mean and needn't be a level. Weight in a distant band can pull a mark far out, and the centre too.", "Densities of states are of both spins, and are converged to about 5%, except beside narrow peaks and in dips. Those at the Fermi level are averaged over about 0.1 eV, so beside a steep edge they take in its tail.", "The rest of the states lies in shells that aren't named, such as most elements' outer s, or in no orbital, as between the atoms. Most metals' empty p shells aren't projected on, so their neighbours' counts and shares take in part of that weight.", "The d shell of La is wide enough to take in part of the neighbours' states, so its weight in the filled states and at the Fermi level can be too high.", "The f shell of La is empty in the free atom, so its count is mixed in from other states, and its weight in the filled states and at the Fermi level depends much on the projection.", "These states are calculated without spin–orbit coupling, which would split Sb 5p and Se 4p."], "values": {"filled_shells": {"La 5d": {"electrons_per_atom": 2.0, "centre_eV": null, "lower_mark_eV": null, "upper_mark_eV": -0.6}, "La 4f": {"electrons_per_atom": 0.2, "centre_eV": -2.04, "lower_mark_eV": -4.5, "upper_mark_eV": -0.3}, "Ge 4s": {"electrons_per_atom": 1.4, "centre_eV": -7.6, "lower_mark_eV": -7.7, "upper_mark_eV": -7.2}, "Ge 4p": {"electrons_per_atom": 3.0, "centre_eV": -1.32, "lower_mark_eV": -2.0, "upper_mark_eV": -1.0}, "Sb 5s": {"electrons_per_atom": 1.5, "centre_eV": -9.14, "lower_mark_eV": -9.3, "upper_mark_eV": -8.8}, "Sb 5p": {"electrons_per_atom": 3.7, "centre_eV": -2.29, "lower_mark_eV": -3.1, "upper_mark_eV": -1.7}, "Se 4p": {"electrons_per_atom": 4.5, "centre_eV": -4.11, "lower_mark_eV": -4.6, "upper_mark_eV": -3.2}}, "states_at_the_fermi_level_per_eV_per_atom": 0.35, "mean_states_per_eV_per_atom_in_ranges_from_the_fermi_level": {"−1.5 to 0 eV": 0.41, "−0.3 to 0 eV": 0.3, "0 to 0.3 eV": 0.39, "0 to 1.5 eV": 0.79}, "shares_at_the_fermi_level_percent": {"La 5d": 74, "La 4f": 12, "Sb 5p": 4, "Se 4p": 3, "Ge 4p": 3, "the rest": 4}, "states_at_the_fermi_level_per_eV_per_atom_of_its_element": {"La 5d": 0.52, "La 4f": 0.081, "Ge 4s": 0.001, "Ge 4p": 0.12, "Sb 5s": 0.001, "Sb 5p": 0.085, "Se 4p": 0.048}}, "structure": {"cell": {"a": 19.284, "b": 4.448, "c": 8.854, "beta": 102.52}, "sites": [["La", "4i", 0.1622, 0, 0.0747], ["La", "4i", 0.1635, 0, 0.5885], ["La", "4i", 0.4979, 0, 0.2388], ["Ge", "2a", 0, 0, 0], ["Sb", "4i", 0.3329, 0, 0.6657], ["Se", "2c", 0, 0, 0.5], ["Se", "4i", 0.3318, 0, 0.1661]], "relaxed_in": "r²SCAN+rVV10", "starting_structure": "a calculated one from the Alexandria database"}, "ground_state": {"method": "r²SCAN+rVV10", "program": "our DFT code", "energy_above_hull_meV_per_atom": 25, "magnetic_order": "none"}, "notes_on_the_results": {"notes": ["Part of La 5d lies far down, among the s bands, which pull its lower mark down to −7.8 eV, and can pull its centre too, which comes out at −2.77 eV, so neither is given as a value.", "Within 1.5 eV of the Fermi level the density of states, per eV and atom and averaged over about 0.1 eV, is highest (1.99) at the upper end of that range. Within 1.5 eV of the Fermi level it is lowest (0.095) at −0.75 eV."]}, "run_times": {"this_property": ["Our DFT code, r²SCAN+rVV10 single point with density of states (12 atoms, 256 k-points, 1,800-point k-mesh for the density of states): 2.3 min on 16 vCPUs (AMD EPYC)."]}}